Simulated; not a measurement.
{"defect": "interstitial H", "place": "0.3 Å into the monolayer WSe₂ from interface 1, monolayer WSe₂ under amorphous Al₂O₃", "stack": "amorphous Al₂O₃ on monolayer WSe₂", "series": ["interstitial H in a stack of amorphous Al₂O₃ on monolayer WSe₂, by its depth at interface 1, monolayer WSe₂ under amorphous Al₂O₃"], "model": "The clean cell has 220 atoms and is 13.2 × 11.4 Å in the plane. It repeats 6 Å of monolayer WSe₂ and 13 Å of amorphous Al₂O₃, with no vacuum. The periodic stack alternates unstrained monolayer WSe₂ with amorphous Al₂O₃, whose outermost O atoms are 11 Å apart, across van der Waals gaps. The oxide's faces have 2.7 H atoms per nm², in six hydroxyl groups and one water molecule that is bound to Al. The oxide was melted and quenched alone, between flat walls, on the learned potential NEP89, and then annealed on the learned potential PET-MAD, while a restraint kept the film from polarising along the normal. This one was chosen from 8 that r²SCAN+rVV10 relaxed, by their energies, gaps, built-in fields and odd coordinations. r²SCAN+rVV10 aged it by keeping whichever of 126 local disturbances lowered it, and relaxed its atoms and its period. It is one model of many possible local structures.", "method": "Plane-wave PAW DFT in our DFT code, with waves that fade out about a cutoff of 510 eV and end at 561, the one k-point (¼, ¼, ¼) and 0.01 eV of Gaussian smearing. The meta-GGA r²SCAN and the screened hybrid HSE06 each relaxed all the atoms, at a fixed lattice. In this stack r²SCAN has rVV10 and HSE06 has D3(BJ), and the others have no dispersion. In the model that corrects for periodic images, the sheet has its bulk crystal's permittivities over one layer's spacing, and a further 0.6 Å of vacuum, with smoothed edges, parts it from the insulator on each side. That width was fitted to the far atoms' potentials in 58 charged states of such stacks with glasses, and in five with h-BN. The learned potential PET-MAD, which knows no charge, relaxed 78 starts near this site and proposed 30 forms. Rough neutral single points, and then the relaxed states' orbitals, suggested which charges could be stable with the Fermi level between about -1.6 and 3.0 eV on HSE06's scale below. No charge past ±4 was tried, nor past ±2 in a cell that differs from the clean one only by an O atom or an added H. r²SCAN relaxed the likeliest forms, and some that were built by rule, with the charge +1, 0 or −1. In each charge that it held, it also relaxed any new form among the lowest two that another learned potential found from those forms and 32 or more distortions. That search had two rounds, whose starts and forms are counted together, repeats included. The second had more and other distortions, and handed up to twice as many forms to r²SCAN. HSE06 relaxed the lowest of them and further starts, with the charge +1, 0 or −1. Each charge's lowest state was then solved again, in every functional, with a free spin and a search for lower electronic states. A charge counts only if it stays at the defect. Its periodic images are removed by this study's own solution of Komsa and Pasquarello's model, with a Gaussian charge and a fitted dipole between layers of calculated permittivity, lined up at the far atoms. As a check, HSE06 relaxed each state again in a cell of twice the area, without that search. A layer's band edges are calculated apart, in the same functional on a k-mesh, and lined up by the potential at its inner atoms. They are the bulk material's, and lack a thin layer's confinement, though a monolayer's are those of the lone sheet. A crystal's have r²SCAN's shift from spin–orbit coupling, which nothing else has, and a glass's lie in the tails of its bands. No energy has vibrations or temperature.", "known_errors": "Against 10 measured levels of dangling bonds at Si and SiC under SiO₂, HSE06 was 0.58 eV off on average (28% of the gap). That failed our check, as it did no better between like cases than predicting no change. On Si its +1/0 levels were on average 0.31 eV too low (28%), and its 0/−1 levels 0.13 eV too high (12%). On SiC those of a C adatom over a second-layer C, which may not be the measured centre, were 2.01 eV too high (62%). Against 46 measured levels of main-group defects in bulk crystals, placed in the middle of such stacks' channels, HSE06 gave a value for 43, and was 0.13 eV off on average (7% of the gap). That missed our marks, but beat predicting no change between like cases. Against 24 measured levels of transition metals placed likewise, HSE06 was 0.18 eV off on average (13% of the gap). That passed our check. Against 9 measured levels in insulators, which are less surely assigned, HSE06 gave a value for 7, and was 0.54 eV off on average (8% of the insulator's calculated gap), mostly too low. That missed our marks, but beat predicting no change between like cases. Against 36 measured valence offsets at insulators, HSE06 was 0.73 eV off on average (36% of their size), mostly too low. That missed our marks, but beat predicting no change between like cases. HSE06's isotropic hyperfine couplings were a median of 22% from 9 measured ones. That missed our marks, but beat predicting no change between like cases. A 4×4 k-mesh moved r²SCAN's formation energies of seven defects by up to 0.03 eV (about 1%) in a stack on Si that is 12 Å wide, and a Si vacancy's by 0.18 eV (about 5%) in one of 11 Å. The search for forms had one round unless the method says two, and it can miss a lower one, above all in a glass. After one round, a harder search put some charge over 0.1 eV lower in r²SCAN in 18 of 70 random defects, by 0.55 eV on average (19% of those formation energies) and up to 1.3. After two, a third round did so in 8 of 50 others, by 0.47 eV on average (23% of those formation energies) and up to 1.0. A state with fewer than two unpaired electrons had our DFT code's light search for lower electronic states, and its standard one lowered none of 180 such states. In 139 defects, VASP's r²SCAN levels on the same structures differed by 0.02 eV on average (0.8% of the first layer's HSE06 gap).", "notes": ["In charge +1 it lies 0.7 Å into the amorphous Al₂O₃ from interface 1, monolayer WSe₂ under amorphous Al₂O₃.", "At a level outside the gap of monolayer WSe₂, one of the two charges would in time give its carrier to those bands. It stays at the defect here, since this thin cell's gap is wider or its own atoms hold it."], "conventions": "Edges, levels and orbitals count from each functional's own valence edge of monolayer WSe₂, where that layer comes nearest to the defect. A formation energy has the Fermi level there, and exchanges atoms with H₂ molecules. Atoms keep their numbers in the clean stack. The near atoms' places count from the defect's centre, with z across the layers. Each is at its periodic image nearest that, so a bond may cross the cell's edge. An IAO charge is an atom's charge in our DFT code's intrinsic atomic orbitals. A distortion leaves out any shift of the whole sheet against the film.", "band_edges_eV": {"HSE06": {"monolayer WSe₂": {"valence": 0.0, "conduction": 1.75}, "amorphous Al₂O₃": {"valence": -2.42, "conduction": 3.02}}, "HISS": {"monolayer WSe₂": {"valence": 0.0, "conduction": 1.82}, "amorphous Al₂O₃": {"valence": -3.02, "conduction": 3.49}}, "TASK": {"monolayer WSe₂": {"valence": 0.0, "conduction": 1.49}, "amorphous Al₂O₃": {"valence": -1.91, "conduction": 4.21}}, "r²SCAN": {"monolayer WSe₂": {"valence": 0.0, "conduction": 1.41}, "amorphous Al₂O₃": {"valence": -1.76, "conduction": 2.53}}}, "lowest held charges as the Fermi level rises through the gap of monolayer WSe₂": {"HSE06": ["+1", "−1"], "HISS": ["+1", "−1"], "TASK": ["+1", "−1"], "r²SCAN": ["+1", "−1"]}, "charge_transition_levels": [{"charges": "+1/0", "eV": {"HSE06": 3.17, "r²SCAN": 2.78}, "against monolayer WSe₂": {"over the conduction edge": ["HSE06", "r²SCAN"]}, "in_HSE06": {"both_charges_can_be_the_lowest": false, "mass_weighted_distortion_angstrom_root_u": 8.6, "note": "The two charges differ in their bonds, so the distortion and any relaxation energy include that rebonding, which may have a barrier.", "from the edges of monolayer WSe₂, eV": {"over_valence": 3.17, "under_conduction": -1.42}, "from the edges of amorphous Al₂O₃, eV": {"over_valence": 5.6, "under_conduction": -0.16}, "at the fixed atoms of charge 0": {"vertical_level_eV": 0.23, "relaxation_energy_eV": 2.94}, "eV in a cell of twice the area": 3.16}}, {"charges": "+1/−1", "eV": {"HSE06": 1.46, "HISS": 1.6, "TASK": 1.15, "r²SCAN": 1.2}, "against monolayer WSe₂": {"in the gap": ["HSE06", "HISS", "TASK", "r²SCAN"]}, "in_HSE06": {"both_charges_can_be_the_lowest": true, "mass_weighted_distortion_angstrom_root_u": 12.5, "note": "The two charges differ in their bonds, so the distortion and any relaxation energy include that rebonding, which may have a barrier.", "from the edges of monolayer WSe₂, eV": {"over_valence": 1.46, "under_conduction": 0.29}, "from the edges of amorphous Al₂O₃, eV": {"over_valence": 3.88, "under_conduction": 1.55}, "eV in a cell of twice the area": 1.5}}, {"charges": "0/−1", "eV": {"HSE06": -0.25, "r²SCAN": -0.38}, "against monolayer WSe₂": {"under the valence edge": ["HSE06", "r²SCAN"]}, "in_HSE06": {"both_charges_can_be_the_lowest": false, "mass_weighted_distortion_angstrom_root_u": 12.6, "note": "The two charges differ in their bonds, so the distortion and any relaxation energy include that rebonding, which may have a barrier.", "from the edges of monolayer WSe₂, eV": {"over_valence": -0.25, "under_conduction": 2.0}, "from the edges of amorphous Al₂O₃, eV": {"over_valence": 2.17, "under_conduction": 3.27}, "at the fixed atoms of charge 0": {"vertical_level_eV": 1.54, "relaxation_energy_eV": 1.79}, "eV in a cell of twice the area": -0.15}}], "U = E(q+1) + E(q−1) − 2E(q), in eV, by q": {"0": {"HSE06": -3.43, "r²SCAN": -3.16}}, "charge_states": [{"charge": "+1", "formation_energy_eV": {"HSE06": -1.33, "HISS": -1.38, "r²SCAN": -0.92}, "in_HSE06": {"net_spin_moment_mu_B": 0, "atoms": [{"atom": "H221", "bonds_angstrom": {"O201": 0.962}, "iao_charge": 0.4}, {"atom": "Al95", "bonds_angstrom": {"O155": 1.779, "O193": 1.79, "O138": 1.891, "O135": 1.902, "O211": 1.927}, "iao_charge": 1.32, "iao_charge_in_the_clean_stack": 1.31}, {"atom": "O150", "bonds_angstrom": {"Al86": 1.819, "Al57": 1.859, "Al56": 1.872}, "bond_angles_degrees": [94.4, 96.5, 169.1], "iao_charge": -0.9, "iao_charge_in_the_clean_stack": -0.89}, {"atom": "Al104", "bonds_angstrom": {"O183": 1.836, "O175": 1.86, "O209": 1.873, "O210": 1.883, "O178": 2.061}, "iao_charge": 1.33, "iao_charge_in_the_clean_stack": 1.34}, {"atom": "O138", "bonds_angstrom": {"Al75": 1.756, "Al102": 1.825, "Al95": 1.891}, "bond_angles_degrees": [101.4, 123.3, 123.5], "iao_charge": -0.91, "iao_charge_in_the_clean_stack": -0.87}, {"atom": "O201", "bonds_angstrom": {"H221": 0.962, "Al75": 1.792, "Al108": 1.909}, "bond_angles_degrees": [112.1, 115.1, 115.8], "iao_charge": -0.78, "iao_charge_in_the_clean_stack": -0.92}, {"atom": "Al111", "bonds_angstrom": {"O137": 1.696, "O158": 1.739, "O141": 1.77, "O168": 1.841}, "bond_angles_degrees": [87.7, 98.8, 99.7, 113.5, 125.1, 130.4], "iao_charge": 1.36, "iao_charge_in_the_clean_stack": 1.34}, {"atom": "O183", "bonds_angstrom": {"Al108": 1.818, "Al104": 1.836, "Al102": 1.853}, "bond_angles_degrees": [98.8, 117.3, 131.7], "iao_charge": -0.89, "iao_charge_in_the_clean_stack": -0.88}], "new_bonds_angstrom": {"Al81–O185": 2.15, "Al104–O175": 1.86, "Al104–O178": 2.06, "O201–H221": 0.96}, "broken_bonds_angstrom": {"Al95–O150": 2.55, "Al104–O138": 2.86, "Al104–O201": 3.21, "Al111–O183": 2.48}, "largest_move_of_a_host_atom_angstrom": {"within 5 Å": 0.97, "beyond": 0.52}, "included_correction_for_periodic_images_eV": 0.08, "near_atoms_angstrom": {"Se10": [1.2, -0.57, -1.2], "Se4": [-2.11, -0.57, -1.17], "Se13": [-0.44, 2.29, -1.22], "O148": [0.21, -1.95, 1.91], "W9": [-0.46, -1.52, -2.84], "H214": [0.15, 3.19, 0.9], "H221": [3.17, 0.47, 1.07], "W23": [1.19, 1.32, -2.88], "Al65": [-1.43, -2.12, 2.37], "O182": [-2.36, 1.68, 2.25], "Se2": [-0.44, -3.44, -1.21], "O156": [-2.76, -1.08, 2.23], "W12": [-2.12, 1.35, -2.82], "O154": [0.08, 3.32, 1.86], "Se24": [2.84, 2.28, -1.25], "O201": [3.37, 0.42, 2.01], "Al91": [1.42, -2.16, 3.06], "O210": [1.04, 1.54, 3.71], "O209": [1.27, -1.08, 4.5], "Al75": [4.22, -1.06, 2.55], "Al108": [4.13, 2.0, 2.76], "Al104": [2.07, 0.55, 4.94], "O183": [3.62, 1.36, 4.38], "O138": [4.31, -1.11, 4.3], "O175": [0.94, 1.42, 6.14], "O137": [4.57, 3.65, 3.73], "Al86": [2.29, -3.69, 5.55], "O155": [3.88, -3.72, 4.63], "Al102": [4.83, 0.32, 5.32], "O178": [3.19, 0.32, 6.65], "Al95": [5.06, -2.55, 5.27], "O150": [2.96, -2.46, 6.72], "Al111": [4.54, 3.42, 5.41], "O141": [3.08, 3.42, 6.41], "Al56": [1.42, -2.43, 7.78], "O193": [-6.55, -2.61, 4.46], "O135": [5.36, -1.1, 6.47], "O168": [5.15, 2.01, 6.43], "Al57": [3.92, -1.21, 7.69], "O158": [5.7, 4.63, 5.86], "O211": [5.88, -3.9, 6.36]}}, "change of HSE06's formation energy in a cell of twice the area, eV": 0.01, "higher_forms_without_the_electronic_search": {"r²SCAN": [{"eV_higher": 0.05, "net_spin_moment_mu_B": 0, "new_bonds_angstrom": {"Al77–O186": 2.2, "Al98–O114": 2.16, "Al104–O175": 1.94, "Al104–O178": 2.12, "O201–H221": 0.97}, "broken_bonds_angstrom": {"Al95–O138": 2.89, "Al104–O201": 3.12}}, {"eV_higher": 0.13, "net_spin_moment_mu_B": 0, "new_bonds_angstrom": {"Al51–O175": 1.9, "O148–H221": 0.97}, "broken_bonds_angstrom": {"Al51–O172": 2.44}}, {"eV_higher": 0.18, "net_spin_moment_mu_B": 0, "new_bonds_angstrom": {"Se30–Al106": 2.57, "O148–H221": 0.97}, "broken_bonds_angstrom": {"Al106–O191": 2.66}}]}}, {"charge": "0", "formation_energy_eV": {"HSE06": 1.85, "r²SCAN": 1.86}, "in_HSE06": {"net_spin_moment_mu_B": 1, "atoms": [{"atom": "H221", "bonds_angstrom": {"Se10": 1.54}, "iao_charge": 0.02}, {"atom": "W20", "bonds_angstrom": {"Se11": 2.498, "Se22": 2.502, "Se8": 2.504, "Se7": 2.524, "Se21": 2.526, "Se10": 2.805}, "iao_charge": 0.31, "iao_charge_in_the_clean_stack": 0.32}], "new_bonds_angstrom": {"Se10–H221": 1.54}, "largest_move_of_a_host_atom_angstrom": {"within 5 Å": 0.2, "beyond": 0.1}, "hirshfeld_spins": {"W20": 0.59, "H221": 0.12, "Se10": 0.11}, "hyperfine_couplings_MHz": [{"atom": "Se10", "isotope": "Se-77", "isotropic": 998.1, "principal_values": [922.5, 1023.5, 1048.5]}, {"atom": "H221", "isotope": "H-1", "isotropic": 333.1, "principal_values": [330.5, 334.3, 334.4]}, {"atom": "W20", "isotope": "W-183", "isotropic": 27.4, "principal_values": [-8.8, 29.6, 61.4]}, {"atom": "W35", "isotope": "W-183", "isotropic": 0.8, "principal_values": [-2.0, 0.7, 3.7]}], "localised_orbitals": [{"eV": 0.24, "spin": "up", "filling": 1.0, "share_on_the_near_atoms": 0.32, "largest_shares": {"W20": 0.34, "H221": 0.12, "Se10": 0.1}}, {"eV": 1.53, "spin": "down", "filling": 0.0, "share_on_the_near_atoms": 0.37, "largest_shares": {"W20": 0.23, "H221": 0.12, "Se10": 0.08, "W9": 0.05}}], "included_correction_for_periodic_images_eV": 0.0, "near_atoms_angstrom": {"H221": [0.0, 0.0, 0.0], "Se10": [0.99, -0.57, -1.03], "Se4": [-2.25, -0.63, -1.15], "Se13": [-0.57, 2.25, -1.19], "O148": [0.18, -2.05, 1.8], "W9": [-0.57, -1.58, -2.78], "W23": [1.07, 1.26, -2.82], "H214": [0.19, 3.26, 0.92], "Al65": [-1.45, -2.13, 2.34], "O182": [-2.4, 1.72, 2.22], "O156": [-2.75, -1.05, 2.23], "Se24": [2.74, 2.23, -1.21], "Se2": [-0.55, -3.52, -1.19], "O154": [0.11, 3.3, 1.88], "W12": [-2.24, 1.29, -2.8], "Al91": [1.39, -2.3, 2.95], "O201": [3.17, 0.41, 2.4], "W20": [2.77, -1.62, -2.93], "Se21": [4.35, -0.65, -1.22], "Se7": [2.74, -3.49, -1.23], "Se11": [1.06, -0.64, -4.47], "Se22": [4.4, -0.64, -4.55], "Se8": [2.72, -3.52, -4.56]}}, "change of HSE06's formation energy in a cell of twice the area, eV": 0.0}, {"charge": "−1", "formation_energy_eV": {"HSE06": 1.6, "HISS": 1.81, "r²SCAN": 1.48}, "in_HSE06": {"net_spin_moment_mu_B": 0, "atoms": [{"atom": "H221", "bonds_angstrom": {"Al55": 1.561}, "iao_charge": -0.27}, {"atom": "Al55", "bonds_angstrom": {"H221": 1.561, "O210": 1.763, "O136": 1.799, "O154": 1.887, "O201": 2.223}, "iao_charge": 1.1, "iao_charge_in_the_clean_stack": 1.38}, {"atom": "O132", "bonds_angstrom": {"Al51": 1.75, "Al54": 1.821, "Al85": 1.833}, "bond_angles_degrees": [93.8, 121.2, 133.2], "iao_charge": -0.91, "iao_charge_in_the_clean_stack": -0.89}, {"atom": "Al74", "bonds_angstrom": {"O176": 1.759, "O197": 1.761, "O167": 1.783, "O152": 1.88}, "bond_angles_degrees": [88.0, 89.4, 93.5, 108.4, 122.9, 143.4], "iao_charge": 1.33, "iao_charge_in_the_clean_stack": 1.32}, {"atom": "O200", "bonds_angstrom": {"Al88": 1.7, "Al66": 1.703}, "bond_angles_degrees": [127.8], "iao_charge": -0.92, "iao_charge_in_the_clean_stack": -0.88}, {"atom": "Al85", "bonds_angstrom": {"O137": 1.727, "O203": 1.744, "O136": 1.771, "O132": 1.833}, "bond_angles_degrees": [87.4, 91.9, 102.4, 103.7, 126.5, 137.1], "iao_charge": 1.38, "iao_charge_in_the_clean_stack": 1.38}, {"atom": "O115", "bonds_angstrom": {"H213": 0.958, "Al92": 1.762}, "bond_angles_degrees": [119.2], "iao_charge": -0.86, "iao_charge_in_the_clean_stack": -0.78}, {"atom": "Al104", "bonds_angstrom": {"O210": 1.817, "O209": 1.87, "O183": 1.908, "O175": 1.954, "O201": 2.023}, "iao_charge": 1.33, "iao_charge_in_the_clean_stack": 1.34}], "new_bonds_angstrom": {"Al55–O201": 2.22, "Al55–H221": 1.56, "Al85–O132": 1.83, "Al98–O114": 1.97, "Al104–O175": 1.95}, "broken_bonds_angstrom": {"Al55–O132": 3.56, "Al74–O200": 2.89, "Al85–O115": 2.87, "Al104–O138": 2.66}, "largest_move_of_a_host_atom_angstrom": {"within 5 Å": 1.46, "beyond": 0.74}, "included_correction_for_periodic_images_eV": 0.1, "near_atoms_angstrom": {"H221": [1.1, 1.08, 0.63], "Se10": [1.09, -0.63, -1.25], "Se4": [-2.21, -0.63, -1.21], "Se13": [-0.55, 2.23, -1.25], "O148": [0.19, -2.05, 1.85], "Al55": [1.42, 1.95, 1.88], "W9": [-0.56, -1.58, -2.88], "W23": [1.08, 1.26, -2.91], "Al65": [-1.45, -2.08, 2.35], "O156": [-2.68, -0.93, 2.22], "O182": [-2.38, 1.84, 2.22], "Se2": [-0.54, -3.49, -1.24], "Se24": [2.74, 2.23, -1.29], "O154": [0.14, 3.33, 1.77], "W12": [-2.22, 1.3, -2.85], "O210": [0.81, 1.48, 3.47], "O201": [2.97, 0.51, 2.58], "Al91": [1.4, -2.19, 3.01], "H214": [0.2, 3.95, 1.03], "O136": [2.84, 3.06, 1.98], "O209": [1.22, -1.06, 4.38], "Al104": [2.09, 0.59, 4.4], "O152": [-3.82, 1.08, 4.47], "O183": [3.71, 1.58, 4.61], "O176": [-5.22, -0.75, 3.15], "O175": [1.12, 1.36, 5.91], "Al85": [3.29, 4.54, 2.84], "Al54": [1.18, -5.31, 3.26], "O203": [2.92, -5.26, 2.36], "O132": [1.95, 4.69, 4.08], "O137": [4.55, 3.72, 3.7], "Al74": [-5.16, -0.19, 4.82], "O197": [-4.1, -0.89, 6.03], "Al51": [1.9, 4.52, 5.83], "H213": [6.1, 4.37, 1.6], "O167": [6.45, 0.59, 4.59], "O115": [5.78, 5.27, 1.63], "Al92": [-6.36, -4.88, 2.22], "O200": [-5.63, 0.89, 7.46], "Al66": [-6.29, 2.42, 7.09], "Al88": [-6.46, -0.55, 7.8]}}, "change of HSE06's formation energy in a cell of twice the area, eV": 0.1, "higher_forms_without_the_electronic_search": {"HSE06": [{"eV_higher": 0.3, "net_spin_moment_mu_B": 0, "new_bonds_angstrom": {"Al50–O137": 1.96, "Al75–H221": 1.55, "Al78–O192": 1.9, "Al98–O114": 2.01}, "broken_bonds_angstrom": {"Al49–O192": 2.84, "Al50–O142": 2.34, "Al74–O200": 3.03, "Al75–O138": 2.95, "Al100–O169": 2.55, "Al108–O137": 2.65}}], "r²SCAN": [{"eV_higher": 0.14, "net_spin_moment_mu_B": 0, "new_bonds_angstrom": {"Al50–O137": 1.96, "Al75–H221": 1.55, "Al78–O192": 1.9, "Al98–O114": 2.01}, "broken_bonds_angstrom": {"Al49–O192": 2.81, "Al50–O142": 2.35, "Al74–O200": 3.04, "Al75–O138": 2.95, "Al100–O169": 2.47, "Al108–O137": 2.66}}, {"eV_higher": 0.31, "net_spin_moment_mu_B": 0, "new_bonds_angstrom": {"Al75–H221": 1.56, "Al98–O114": 2.06}, "broken_bonds_angstrom": {"Al74–O200": 2.95, "Al75–O138": 2.92}}, {"eV_higher": 0.45, "net_spin_moment_mu_B": 0, "new_bonds_angstrom": {"Al50–O137": 2.02, "Al51–O175": 2.23, "Al104–H221": 1.58}, "broken_bonds_angstrom": {"Al104–O138": 3.58, "Al104–O183": 3.53, "Al108–O137": 2.79}}, {"eV_higher": 0.56, "net_spin_moment_mu_B": 0, "new_bonds_angstrom": {"Al55–O201": 1.87, "Al81–O185": 2.17, "Al85–O132": 1.82, "Al97–H214": 1.61, "Al98–O114": 1.97, "Al104–O175": 1.88, "Al104–O178": 2.0, "O154–H221": 0.98}, "broken_bonds_angstrom": {"Al55–O132": 3.7, "Al74–O200": 3.01, "Al85–O115": 3.05, "Al95–O150": 2.59, "Al97–O154": 3.27, "Al100–O169": 2.41, "Al104–O138": 2.74, "Al104–O201": 3.0, "O154–H214": 2.59}}, {"eV_higher": 1.46, "net_spin_moment_mu_B": 0, "new_bonds_angstrom": {"Se13–H221": 1.61}}, {"eV_higher": 1.51, "net_spin_moment_mu_B": 0, "new_bonds_angstrom": {"Se24–H221": 1.61}}, {"eV_higher": 1.57, "net_spin_moment_mu_B": 0, "new_bonds_angstrom": {"Se10–H221": 1.63}}]}}], "charges_tried_and_not_held": {"HISS": {"0": "the charge or a change of bonds went elsewhere in the stack"}, "TASK": {"0": "the charge or a change of bonds went elsewhere in the stack"}}, "agreement_of_the_functionals": {"values_of_U_of_one_sign": "1 of 1", "formation_energies_of_one_sign": "3 of 3"}, "run_times": ["r²SCAN relaxation in our DFT code (220 atoms): 133 s on 16 vCPUs (AMD EPYC).", "search of the defect's forms with the learned potential PET-MAD, 2 runs (221 atoms): 404 to 434 s each on 16 vCPUs (AMD EPYC, Intel Xeon).", "r²SCAN single point with a search for lower states in our DFT code (220 atoms): 331 s on 16 vCPUs (AMD EPYC).", "r²SCAN rough single points on the proposed forms in our DFT code, 8 runs (221 atoms): 95 to 145 s each on 16 vCPUs (AMD EPYC 9755, Intel Xeon 6975P-C).", "r²SCAN relaxation in our DFT code, 29 runs (220 to 221 atoms): 15 to 31 s each on one H100.", "relaxations with a learned potential, and not DFT, 6 runs (221 atoms): 11 to 29 s each on one shared H100.", "r²SCAN single point with a search for lower states in our DFT code, 3 runs (221 atoms): 15 to 20 s each on one H100.", "HSE06 relaxation in our DFT code, 2 runs (220 to 440 atoms): 34 to 50 s each on one H200.", "HSE06 single point with a search for lower states in our DFT code (220 atoms): 45 s on one H200.", "HSE06 relaxation in our DFT code, 8 runs (221 to 441 atoms): 20 to 144 s each on one H100.", "HSE06 single point with a search for lower states in our DFT code, 5 runs (221 atoms): 40 to 51 s each on one H100.", "HISS single point with a search for lower states in our DFT code, 4 runs (220 to 221 atoms): 61 to 72 s each on one H100.", "TASK single point with a search for lower states in our DFT code, 3 runs (221 atoms): 15 to 20 s each on one H100.", "TASK single point with a search for lower states in our DFT code (220 atoms): 304 s on 16 vCPUs (AMD EPYC)."]}